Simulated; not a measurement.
{"formula": "Ba5Mg4In4", "space_group": "I4/m", "property": "relaxed structure and formation energy", "method": {"name": "r²SCAN", "program": "dft", "known_error": "On alloys and other crystals with few anions or none in our tests, it missed measured formation enthalpies by 0.05 eV per atom and volumes by 1.5% on average. Its competing phases and elements may have used any of our builds. Put on one zero, their energies agreed within 0.13 meV per atom in nine of ten, but about one magnetic run in fifty ended in another state."}, "notes": ["A learned potential took the relaxation's first steps, and DFT finished it. No distortion of lower symmetry was looked for, except any that an order of spins or orbitals brings, so the crystal may be unstable against one.", "The hull is built from a list of measured and predicted phases of these elements, in the same method. Most of those were relaxed by a learned potential and then loosely by DFT, which in a few left the potential's cell as it was.", "The states at the Fermi level are averaged over about 0.1 eV.", "A label such as Ba1 counts that element's sites, in the structure's order.", "The formation energy is relative to bcc Ba, hcp Mg and tetragonal In.", "Our list of phases has no other structure of this formula, so none was compared."], "caution": "Some of these results are doubtful; see the notes after them.", "values": {"formation_energy_eV_per_atom": -0.37, "energy_above_hull_meV_per_atom": 50, "cohesive_energy_eV_per_atom": 2.42, "band_gap_eV": 0.0, "states_at_fermi_level_per_eV_per_atom": 0.75, "unenhanced_sommerfeld_coefficient_mJ_per_K2_per_mol_of_atoms": 1.76, "density_g_per_cm3": 4.47, "volume_Å3_per_atom": 35.49, "magnetic_order": "ferromagnetic", "kind_of_order_is_decided_in_this_method": false, "net_moment_μB_per_formula_unit": 0.63, "dimensions_of_bonding": 3, "is_polar": false, "nearest_neighbours_Å": {"Mg–In": 2.98, "Ba–In": 3.54}, "neighbours": {"Ba1": "4 In at 3.71 Å and 8 Ba at 4.23 Å [distorted cuboctahedron]", "Ba2": "5 In (1 at 3.54, 2 at 3.67 and 2 at 3.80 Å), 4 Mg (1 at 3.74, 1 at 3.98 and 2 at 4.05 Å) and 4 Ba (2 at 4.06 and 2 at 4.23 Å)", "Mg": "3 In (1 at 2.98 and 2 at 3.06 Å), 5 Mg (1 at 3.21 and 4 at 3.41 Å) and 4 Ba (1 at 3.74, 1 at 3.98 and 2 at 4.05 Å) [1 more In at 3.97 Å]", "In": "3 Mg (1 at 2.98 and 2 at 3.06 Å) and 6 Ba at 3.54 to 3.80 Å"}, "lowest_mixture_of_other_formulas": [{"formula": "BaMgIn", "space_group": "P4/nmm", "share_of_atoms": 0.692, "formation_energy_eV_per_atom": -0.439, "structure_is_from": "Alexandria"}, {"formula": "Ba2MgIn", "space_group": "Cmcm", "share_of_atoms": 0.308, "formation_energy_eV_per_atom": -0.375, "structure_is_from": "Alexandria"}], "energy_above_that_mixture_meV_per_atom": 50}, "structure": {"cell": {"a": 13.454, "c": 5.098}, "sites": [["Ba", "2a", 0, 0, 0], ["Ba", "8h", 0.2926, 0.3595, 0], ["Mg", "8h", 0.1023, 0.5617, 0], ["In", "8h", 0.0444, 0.2724, 0]], "relaxed_in": "r²SCAN", "before_relaxation": {"source": "a calculated one from the Alexandria database", "space_group": "I4/m", "cell": {"a": 13.498, "c": 5.097}, "sites": [["Ba", "2a", 0, 0, 0], ["Ba", "8h", 0.2935, 0.3597, 0], ["Mg", "8h", 0.1025, 0.5629, 0], ["In", "8h", 0.0455, 0.2706, 0]]}}, "notes_on_the_results": {"notes": ["In a separate calculation of its elastic constants at 0 K, a strain lowered the structure's energy, so it came out mechanically unstable. These values are for it undistorted.", "The magnetic order is undecided, since the lowest states are too close to rank with confidence. DFT often gives a metal weak moments that the real one lacks, so this one's may not be real."]}, "run_times": {"relaxation_and_ground_state": ["The learned potential PET-MAD, first guess at the structure, which DFT may not use (13 atoms): 18 s on 4 vCPUs (AMD EPYC).", "r²SCAN single point, 2 runs (13 atoms): 12 s (81 k-points, light settings) and 41 s (24 k-points, spin-polarised) on 4 vCPUs (AMD EPYC).", "r²SCAN single point, 9 runs (spin-polarised, light settings): from 11 s (13 atoms, 81 k-points) to 50 s (26 atoms, 48 k-points) on 16 vCPUs (AMD EPYC), summing to 3.6 min.", "r²SCAN relaxation, 4 runs (13 atoms): from 16 s (192 k-points, 4 steps) to 36 s (192 k-points, spin-polarised, 2 steps) on 16 vCPUs (AMD EPYC), summing to 1.8 min.", "r²SCAN single point with band energies (13 atoms, 192 k-points, bands at 101 k-points, spin-polarised): 65 s on 16 vCPUs (AMD EPYC).", "Together these used 1.8 vCPU-hours."]}}